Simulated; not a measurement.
{"formula": "Tl2BaSn2Se4", "space_group": "C2/m", "property": "Bader charges", "method": {"name": "r²SCAN+rVV10, with Bader's analysis of the density", "program": "our DFT code", "known_error": "In our tests on over 100 crystals, our DFT code's and VASP's mean charges of an element differed by 0.01 e in the median, and by about 0.3 e at most, in perchlorates, where our DFT code's match a calculation with all the electrons."}, "notes": ["Sites are numbered by element in the order of the structure's list, and are given only where an element's atoms differ by 0.05 e or more.", "A Bader charge is not an oxidation state: in a salt it's usually smaller, and in an alloy it also counts how the atoms share the space.", "Our own script averages the atoms' charges, and gives any maximum of the density on a bond between two like atoms of a non-metal or metalloid to those atoms.", "The values leave out spin–orbit coupling.", "The remaining notes are on the crystal's structure and ground state.", "Without spin–orbit coupling, a narrow gap in r²SCAN+rVV10 of a compound of Sb, Te, Hg or Tl can be too wide as well as too narrow.", "With spin–orbit coupling a gap in r²SCAN+rVV10 is usually too narrow, so it needn't be nearer the real one than the gap without."], "structure": {"cell": {"a": 18.394, "b": 4.2, "c": 8.328, "beta": 119.29}, "sites": [["Tl", "4i", 0.108, 0, 0.5589], ["Ba", "2a", 0, 0, 0], ["Sn", "4i", 0.2929, 0, 0.9201], ["Se", "4i", 0.1967, 0, 0.2799], ["Se", "4i", 0.4431, 0, 0.218]], "relaxed_in": "r²SCAN+rVV10", "starting_structure": "a calculated one from the Alexandria database"}, "values": {"mean_charges_e": {"Tl": 0.52, "Ba": 1.41, "Sn": 0.72, "Se": -0.97}, "charges_of_unlike_sites_e": {"Se1": -0.92, "Se2": -1.03}, "mean_basin_volumes_Å3": {"Tl": 31.4, "Ba": 27.3, "Sn": 24.4, "Se": 35.4}}, "ground_state": {"method": "r²SCAN+rVV10", "program": "our DFT code", "energy_above_hull_meV_per_atom": 61, "magnetic_order": "none"}, "run_times": {"this_property": ["Our DFT code, r²SCAN+rVV10 single point with Bader charges (9 atoms, 135 k-points): 44 s on 4 vCPUs (Intel Xeon)."]}}